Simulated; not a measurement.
{"formula": "ZrFe2Zn20", "space_group": "Fd-3m", "property": "surface energy and work function", "of": {"face": "(1 0 0)", "termination": "half a plane of Fe2Zn2, with Zn at 0.15 Å beneath it as cut"}, "method": {"name": "r²SCAN on a slab", "program": "dft", "known_error": "In our r²SCAN tests on four faces of Fe and Ni, work functions were 0.25 to 1.0 eV too low, and Fe's mean surface energy matched measurement; other magnets' are untested."}, "notes": ["The slab was started in the crystal's magnetic order, and no other was tried at the face.", "The surface stress is rough: in our test on one face of a metal, it went from 0.8 to 1.9 N/m with the mesh and the thickness.", "The moments are sizes, for each element's outermost atoms, however deep those lie. Each is within a sphere whose radius is about 0.4 of its atom's shortest bond, so a change in that bond at the face changes the value by that alone.", "The cut leaves half of one plane on each side, and a face that ends in a whole plane can have very different values.", "The slab is bare and stoichiometric. A learned potential (PET-OMat) chose its cut and starting positions, from which r²SCAN relaxed it. A reconstruction may have been missed, and no other thickness was tried.", "The remaining notes are on the crystal's structure and ground state.", "r²SCAN can give a metal moments that are too large, or that the real one lacks, and can choose the wrong order."], "caution": "The crystal's structure or ground state is in some doubt; see the notes after the results.", "values": {"surface_energy_J_per_m2": 1.41, "work_function_eV": 4.24, "tensile_surface_stress_averaged_over_directions_N_per_m": 1.0, "outer_atoms_move_out_from_slab_middle_A": {"Fe": -0.08, "Zn": -0.42}, "moment_within_spheres_of_topmost_atoms_μB": {"Fe": 2.96}, "their_moment_within_spheres_in_the_crystal_μB": {"Fe": 1.98}}, "structure": {"origin_choice": 2, "cell": {"a": 13.786}, "sites": [["Zr", "8a", 0.125, 0.125, 0.125], ["Fe", "16d", 0.5, 0.5, 0.5], ["Zn", "16c", 0, 0, 0], ["Zn", "48f", 0.4888, 0.125, 0.125], ["Zn", "96g", 0.0596, 0.0596, 0.3245]], "relaxed_in": "r²SCAN", "starting_structure": "a calculated one from the Materials Project", "slab": {"atoms": 92, "thickness_A": 13.8, "surface_cell": {"a": 9.75, "b": 9.75, "gamma": 90.0}}}, "ground_state": {"method": "r²SCAN", "program": "dft", "energy_above_hull_meV_per_atom": 0, "magnetic_order": "ferromagnetic", "kind_of_order_is_decided_in_this_method": false}, "notes_on_the_results": {"notes": ["The cut breaks 42.1 Zn–Zn (2.61 to 2.94 Å), 12.6 Fe–Zn (2.44 to 2.68 Å) and 6.3 Zr–Zn (2.98 to 3.03 Å) bonds per nm², for the two new faces together.", "Another cut of this face gives 1.44 J/m², as the mean of its two sides.", "Another cut of this face gives 1.4 J/m², as the mean of its two sides.", "The remaining notes are on the crystal's structure and ground state.", "The magnetic order is undecided, since the lowest states are too close to rank with confidence."]}, "run_times": {"this_property": ["The learned potential PET-OMat, first guess at the structure, which DFT may not use (46 atoms): 10 s on 4 vCPUs (AMD EPYC).", "The learned potential PET-OMat, screening and relaxations of candidate slabs, 2 runs (at most 96 atoms): 68 s (2 faces) and 72 s (1 face) on 16 vCPUs (Intel Xeon).", "r²SCAN relaxation in a fixed cell, 5 runs (92 atoms, 16 k-points, spin-polarised, cell with vacuum): from 1.8 min (5 steps) to 32 min (9 steps) on 16 vCPUs, summing to 56 min.", "r²SCAN single point, 7 runs (spin-polarised): from 3.5 min to 16 min (both of those: 92 atoms, 36 k-points, cell with vacuum) on 16 vCPUs, summing to 60 min.", "Together these used 32 vCPU-hours.", "These runs were for 5 cuts of its faces together."]}}